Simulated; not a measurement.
{"formula": "BaNdSn2S6", "space_group": "Pmc2_1", "property": "band gap", "method": {"name": "HSE06, without phonons or spin–orbit coupling, but for the values that name the coupling", "program": "our DFT code", "known_error": "In our tests on six semiconductors with 4f electrons in the core, HSE06's gap was narrower than the measured one, mostly an edge of absorption, by 0.35 eV on average and by up to 0.6."}, "notes": ["Real 4f levels can lie within the gap, and absorb light below it.", "The remaining notes are on the crystal's structure and ground state.", "Nd is calculated as trivalent, with its 4f electrons held in the core, so their moment and levels are left out. Its PAW file is pslibrary's, regenerated with an added f projector that was set by agreement with VASP.", "The ground state's values with spin–orbit coupling are our DFT code's without it, plus the changes that VASP finds in r²SCAN, since our DFT code can't add it with our PAW files that hold 4f electrons in the core."], "caution": "Some of these results are doubtful; see the notes after them.", "structure": {"cell": {"a": 4.021, "b": 20.205, "c": 12.032}, "sites": [["Ba", "2a", 0, 0.0792, 0], ["Ba", "2a", 0, 0.3644, 0.4365], ["Nd", "2a", 0, 0.1216, 0.365], ["Nd", "2a", 0, 0.4197, 0.059], ["Sn", "2a", 0, 0.2517, 0.776], ["Sn", "2b", 0.5, 0.0901, 0.6748], ["Sn", "2b", 0.5, 0.2496, 0.1852], ["Sn", "2b", 0.5, 0.4238, 0.7349], ["S", "2a", 0, 0.0149, 0.7397], ["S", "2a", 0, 0.1653, 0.6028], ["S", "2a", 0, 0.2582, 0.0645], ["S", "2a", 0, 0.4924, 0.78], ["S", "2b", 0.5, 0.043, 0.4779], ["S", "2b", 0.5, 0.1228, 0.1875], ["S", "2b", 0.5, 0.1593, 0.8472], ["S", "2b", 0.5, 0.2317, 0.3867], ["S", "2b", 0.5, 0.3181, 0.6357], ["S", "2b", 0.5, 0.3639, 0.9157], ["S", "2b", 0.5, 0.3726, 0.2206], ["S", "2b", 0.5, 0.4761, 0.539]], "relaxed_in": "r²SCAN", "starting_structure": "a measured one from the Crystallography Open Database"}, "values": {"band_gap_eV": 0.97, "gap_type": "direct", "valence_top_at": "Γ", "conduction_bottom_at": "Γ", "least_direct_gap_eV": 0.97, "band_gap_with_spin_orbit_eV": 0.97, "least_direct_gap_with_spin_orbit_eV": 0.97}, "ground_state": {"method": "r²SCAN", "program": "our DFT code", "energy_above_hull_meV_per_atom": 0, "band_gap_eV": 0.56, "band_gap_with_spin_orbit_eV": 0.56, "magnetic_order_without_4f_moments": "none"}, "notes_on_the_results": {"notes": ["Spin–orbit coupling doesn't change the gap in VASP's r²SCAN on this structure, and so is taken not to change HSE06's. That is only an estimate. The least direct gap with it is estimated in the same way. The coupling can't be added in our DFT code, since our PAW files with 4f electrons in the core are only scalar-relativistic."]}, "run_times": {"this_property": ["Our DFT code, HSE06 single point with band energies (40 atoms, 6 k-points, bands at 3 k-points): 7.0 min on 32 vCPUs (AMD EPYC)."]}}